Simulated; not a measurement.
{"formula": "Ca3Al2Si3O12", "space_group": "Ia-3d", "property": "band gap", "method": {"name": "HSE06, without phonons or spin–orbit coupling, but for the values that name the coupling", "program": "dft"}, "structure": {"cell": {"a": 11.846}, "sites": [["Ca", "24c", 0.125, 0, 0.25], ["Al", "16a", 0, 0, 0], ["Si", "24d", 0.375, 0, 0.25], ["O", "96h", 0.0383, 0.0451, 0.6512]], "relaxed_in": "r²SCAN", "starting_structure": "a measured one from the Crystallography Open Database"}, "values": {"band_gap_eV": 7.07, "gap_type": "direct", "valence_top_at": "Γ", "conduction_bottom_at": "Γ", "least_direct_gap_eV": 7.07, "band_gap_with_spin_orbit_eV": 7.07}, "ground_state": {"method": "r²SCAN", "program": "dft", "energy_above_hull_meV_per_atom": 0, "band_gap_eV": 5.87, "magnetic_order": "none"}, "notes_on_the_results": {"notes": ["Spin–orbit coupling doesn't change the gap in r²SCAN on this structure, and so is taken not to change HSE06's."], "on_the_method": {"known_error": "In our tests on 19 crystals other than halides to which it gave over 6 eV, HSE06 missed the measured gap, mostly an edge of absorption, by 0.65 eV on average, and was usually too narrow."}}, "run_times": {"this_property": ["HSE06 single point with band energies (80 atoms, 2×2×2 k-mesh, bands at 1 k-point): 30 s on 32 vCPUs (AMD EPYC).", "r²SCAN+SOC single point with band energies (80 atoms, 3×3×3 k-mesh, with a search for the band edges over many further k-points): 63 s on 16 vCPUs (AMD EPYC).", "Together these used 33 vCPU-minutes.", "Of these, the runs added for a study of the band edges with spin–orbit coupling (methods run: r²SCAN+SOC) used 17 vCPU-minutes.", "A calculation may also rest on runs that weren't added for it."]}}